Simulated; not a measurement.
{"formula": "Ca2Pd5SnGe2", "space_group": "P4/mbm", "property": "electric field gradients and quadrupole couplings", "method": {"name": "r²SCAN", "program": "our DFT code", "known_error": "In our tests on 74 crystals, 83 quadrupole couplings of various elements lay typically 10% from the measured ones, and within 25% four times in five, though small ones can be far off."}, "notes": ["The gradients are for atoms at rest. Vzz is the tensor's principal value of largest size. A coupling is the size of eQVzz/h, for the isotope's tabulated quadrupole moment Q (Stone, IAEA, INDC(NDS)-0833, 2021). A site's number counts its element's sites in the structure's order.", "Spin–orbit coupling is left out, which can move the gradients at and beside Sn. In our tests it moved some heavy elements' by next to nothing, and Bi's in Bi₂Se₃ by over half."], "caution": "Some of these results are doubtful; see the notes after them.", "structure": {"cell": {"a": 10.254, "c": 3.51}, "sites": [["Ca", "4g", 0.1744, 0.6744, 0], ["Pd", "2c", 0, 0.5, 0.5], ["Pd", "8j", 0.0615, 0.2052, 0.5], ["Sn", "2a", 0, 0, 0], ["Ge", "4g", 0.375, 0.875, 0]], "relaxed_in": "r²SCAN", "starting_structure": "a calculated one from the Alexandria database"}, "values": {"sites": {"Ca": {"Vzz_1e21_V_per_m2": -2.69, "asymmetry": 0.72, "Vzz_axis": "at right angles to c (towards a neighbouring Ge)", "isotope": "43Ca", "quadrupole_coupling_size_MHz": 2.65, "highest_NQR_line_MHz": 0.537}, "Pd1": {"Vzz_1e21_V_per_m2": 3.15, "asymmetry": 0.24, "isotope": "105Pd", "quadrupole_coupling_size_MHz": 50.3, "highest_NQR_line_MHz": 14.9}, "Pd2": {"Vzz_1e21_V_per_m2": -2.38, "asymmetry": 0.96, "isotope": "105Pd", "quadrupole_coupling_size_MHz": 38.0, "highest_NQR_line_MHz": 10.1}, "Sn": {"Vzz_1e21_V_per_m2": 4.98, "asymmetry": 0.0}, "Ge": {"Vzz_1e21_V_per_m2": 1.99, "asymmetry": 0.07, "isotope": "73Ge", "quadrupole_coupling_size_MHz": 9.43, "highest_NQR_line_MHz": 1.57}}}, "ground_state": {"method": "r²SCAN", "program": "our DFT code", "energy_above_hull_meV_per_atom": 80, "magnetic_order": "none"}, "notes_on_the_results": {"notes": ["The gradient at Pd1 and Pd2 is what is left of large parts that cancel. In our repeats of gradients over 0.3 × 10²¹ V/m² that passed our other checks, our DFT code's and VASP's sizes differed by over a quarter at 3 of 36 sites of Pd and 12 of 55 of Pt.", "At Pd1, Pd2, Sn and Ge, a coarser mesh of k-points may change the gradient by up to a quarter, or by 0.04 × 10²¹ V/m² where it is small.", "Where the asymmetry is near 1, Vzz's sign and axis say little."]}, "run_times": {"this_property": ["Our DFT code, r²SCAN single point with electric field gradients, 2 runs (20 atoms): 20 s (252 k-points) and 30 s (500 k-points) on 16 vCPUs (Intel Xeon)."]}}